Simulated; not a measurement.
{"formula": "Rb2Pb3O6", "space_group": "C2/m", "property": "refractive index and optical absorption", "method": {"name": "r²SCAN by independent particles, moved to HSE06's gap, without excitons, local fields, phonons or spin–orbit coupling", "program": "dft", "known_error": "In our tests on 54 crystals with direct gaps over 1.2 eV, it missed the refractive index measured below the gap by 3% on average, while Abbe numbers were about a quarter too high, and absorption near the edge was often only half the measured."}, "notes": ["If p, d or f levels of Pb form a band edge, spin–orbit coupling mixes them, which can brighten a weak or forbidden transition, though not one that parity forbids.", "The onsets share the error of HSE06's gap. In our tests on 150 semiconductors to which it gave 1 to 4 eV, HSE06 missed the measured gap by 0.3 eV on average, and was up to about 1 eV too narrow in ionic ones.", "Coordinates of k are in the reciprocal axes of the conventional cell.", "The remaining notes are on the crystal's structure and ground state.", "The gap in r²SCAN is typically 20 to 30% too narrow, by our tests."], "values": {"refractive_index_at_long_wavelengths": 2.16, "electronic_permittivity": 4.65, "refractive_index_at_589_nm": 2.68, "refractive_index_at_589_nm_by_polarisation": {"perpendicular to the ab plane": 2.1, "along a": 2.92, "along b": 2.94}, "birefringence_at_long_wavelengths": 0.273, "birefringence_at_589_nm": 0.846, "abbe_number": null, "onset_of_direct_absorption_at_1_per_μm_eV": 2.26, "onset_above_band_gap_eV": 0.28, "onset_of_direct_absorption_at_10_per_μm_eV": 2.26, "direct_absorption_at_589_nm_per_μm": 0, "efficiency_of_an_ideal_solar_cell_0.5_μm_thick_by_direct_absorption_percent": 11.7}, "structure": {"cell": {"a": 5.974, "b": 10.471, "c": 6.899, "beta": 105.36}, "sites": [["Rb", "4g", 0, 0.1619, 0], ["Pb", "2c", 0, 0, 0.5], ["Pb", "4h", 0, 0.3351, 0.5], ["O", "4i", 0.3152, 0, 0.3227], ["O", "8j", 0.2349, 0.1882, 0.6767]], "relaxed_in": "r²SCAN", "starting_structure": "a calculated one from the Alexandria database"}, "ground_state": {"method": "r²SCAN", "program": "dft", "energy_above_hull_meV_per_atom": 56, "magnetic_order": "none"}, "notes_on_the_results": {"notes": ["Every transition is moved up by 0.70 eV, which makes the least direct gap 2.26 eV, as in HSE06. The band gap in HSE06 is 1.98 eV, and without phonons nothing is absorbed between the two.", "The transition across r²SCAN's least direct gap, at a point near k = (0, 0.51, 0), is weak: its Kane energy 2|p|²/m is 0.73 eV, as a mean over polarisations. No transition at that point up to 3.0 eV higher has a mean Kane energy of 1 eV. But absorption is strong just above that gap, so the transition across the least direct gap doesn't describe the edge.", "The polarisations' onsets lie close together: their spread, from where one reaches 1 per μm to where all do, is 0.02 eV.", "Up to 9 eV, the mean ε₂, smoothed by 0.1 eV, has peaks of 6.1 at 2.4 eV, 2.9 at 4.6 eV, 6.1 at 6.0 eV and 5.1 at 7.2 eV.", "The mean index doesn't rise from 656 nm to 486, where it is 2.43 and 1.61, so it has no Abbe number.", "Sunlight (AM1.5G) offers 15.1 mA/cm² above the band gap of 1.98 eV, of which a film 500 nm thick on a mirror, with no reflection at its front, absorbs 7.7 by direct transitions. With only the radiative loss of a perfect absorber with that gap, a film's efficiency would be 11.7%."]}, "run_times": {"this_property": ["HSE06 single point with band energies (11 atoms, 80 k-points, bands at 5 k-points): 29 s on 16 vCPUs (AMD EPYC).", "r²SCAN single point with independent-particle optics (11 atoms, 100 k-points, 90 bands, k·p interpolation between the k-points): 69 s on 4 vCPUs (Intel Xeon).", "r²SCAN single point with independent-particle optics (11 atoms, 100 k-points, 1 k-point for the optics, 18 empty bands): 24 s on 4 vCPUs (Intel Xeon).", "Together these used 14 vCPU-minutes."]}}